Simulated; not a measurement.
{"formula": "C6H14CuN2O5", "space_group": "C2/c", "property": "band gap", "method": {"name": "HSE06, without phonons or spin–orbit coupling", "program": "dft", "known_error": "In our tests on nine magnetic oxides of copper, HSE06's gap was always wider than the measured one, by 1.4 eV on average."}, "notes": ["Excitations within a partly filled d shell can absorb light far below this gap.", "Coordinates of k are in the reciprocal axes of the conventional cell.", "The remaining notes are on the crystal's structure and ground state.", "r²SCAN binds monovalent Cu in oxides too weakly against divalent Cu and the metal, by about 0.1 eV for each Cu atom in our test against measurement. So it makes Cu₂O unstable against CuO and Cu, though the real one is stable.", "r²SCAN+rVV10 can choose the wrong magnetic order, or give one to a crystal that really has none."], "caution": "The crystal's structure or ground state is in some doubt; see the notes after the results.", "values": {"band_gap_eV": 4.27, "gap_type": "direct", "valence_top_at": "zone-boundary point k = (0.5, 0.5, 0)", "conduction_bottom_at": "zone-boundary point k = (0.5, 0.5, 0)", "least_direct_gap_eV": 4.27, "sizes_of_the_largest_moments_within_atomic_spheres_μB": {"Cu": 0.73}}, "structure": {"cell": {"a": 11.906, "b": 9.45, "c": 8.599, "beta": 108.93}, "sites": [["N", "8f", 0.1485, 0.0908, 0.4935], ["H", "8f", 0.0685, 0.2119, 0.7702], ["H", "8f", 0.0697, 0.4502, 0.8869], ["H", "8f", 0.1179, 0.4053, 0.2932], ["H", "8f", 0.1154, 0.3917, 0.4983], ["H", "8f", 0.1348, 0.1358, 0.3807], ["H", "8f", 0.174, 0.1675, 0.5821], ["H", "8f", 0.2288, 0.0751, 0.9101], ["Cu", "4a", 0, 0, 0], ["C", "8f", 0.1329, 0.4626, 0.4087], ["C", "8f", 0.2155, 0.1305, 0.1398], ["C", "8f", 0.2412, 0.0194, 0.0261], ["O", "4e", 0, 0.851, 0.25], ["O", "8f", 0.1092, 0.1371, 0.1436], ["O", "8f", 0.2041, 0.2896, 0.7776]], "relaxed_in": "r²SCAN+rVV10", "starting_structure": "a measured one from the Crystallography Open Database"}, "ground_state": {"method": "r²SCAN+rVV10", "program": "dft", "energy_above_hull_meV_per_atom": 103, "band_gap_eV": 1.91, "magnetic_order": "antiferromagnetic", "kind_of_order_is_decided_in_this_method": false}, "notes_on_the_results": {"notes": ["The valence bands are as high at the zone-boundary point k = (1, 0, 0), to within 0.01 eV.", "The conduction bands are as low at Γ, to within 0.01 eV.", "The remaining notes are on the crystal's structure and ground state.", "The magnetic order is undecided, since the lowest states are too close to rank with confidence.", "The gap depends on the order: in r²SCAN+rVV10 and on the same k-points, another state, with a net moment of 1.0 μB per formula unit, has a gap that is 0.08 eV narrower."]}, "run_times": {"this_property": ["HSE06 single point with band energies (56 atoms, 18 k-points, bands at 6 k-points, spin-polarised): 74 s on 16 vCPUs (Intel Xeon)."]}}